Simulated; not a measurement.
{"formula": "CoPd4Zn5", "space_group": "P4/mmm", "property": "electric field gradients and quadrupole couplings", "method": {"name": "r²SCAN", "program": "dft", "known_error": "In our tests on 74 crystals, none a known magnet or with a U, 83 quadrupole couplings lay typically 10% from the measured ones, but small ones can be far off, and in four salts with nearly degenerate d orbitals Fe's Mössbauer splittings were mostly 1.6 to 3 times too large."}, "notes": ["The gradients are for atoms at rest. Vzz is the tensor's principal value of largest size. A coupling is the size of eQVzz/h, for the isotope's tabulated quadrupole moment Q (Stone, IAEA, INDC(NDS)-0833, 2021). A site's number counts its element's sites in the structure's order.", "The gradients are those of the magnetic state, whose order, uneven filling of the orbitals or slight distortion can give a site a gradient or an asymmetry that the structure's symmetry forbids. Where it makes a site's atoms differ, the largest is given. An NQR line leaves out the hyperfine field of that order, which would split it.", "The remaining notes are on the crystal's structure and ground state.", "r²SCAN puts the magnetic metals Cr, Fe and Co too low in energy beside many of their compounds, so one that has been made can seem unstable, most of all where that element is among its competing phases.", "r²SCAN can give a metal moments that are too large, or that the real one lacks, and can choose the wrong order."], "caution": "Some of these results are doubtful; see the notes after them.", "values": {"sites": {"Co": {"Vzz_1e21_V_per_m2": 2.75, "asymmetry": 0.0, "Vzz_axis": "along c", "isotope": "59Co", "quadrupole_coupling_size_MHz": 27.9, "highest_NQR_line_MHz": 5.99}, "Pd1": {"Vzz_1e21_V_per_m2": null}, "Pd2": {"Vzz_1e21_V_per_m2": null}, "Zn1": {"Vzz_1e21_V_per_m2": 0.19, "asymmetry": 0.0, "isotope": "67Zn", "quadrupole_coupling_size_MHz": 0.566, "highest_NQR_line_MHz": 0.17}, "Zn2": {"Vzz_1e21_V_per_m2": -0.51, "asymmetry": 0.0, "isotope": "67Zn", "quadrupole_coupling_size_MHz": 1.5, "highest_NQR_line_MHz": 0.449}, "Zn3": {"Vzz_1e21_V_per_m2": -0.08, "asymmetry": 0.0, "isotope": "67Zn", "quadrupole_coupling_size_MHz": 0.231, "highest_NQR_line_MHz": 0.069}}}, "structure": {"cell": {"a": 2.999, "c": 15.041}, "sites": [["Co", "1a", 0, 0, 0], ["Pd", "2g", 0, 0, 0.1942], ["Pd", "2g", 0, 0, 0.3982], ["Zn", "1d", 0.5, 0.5, 0.5], ["Zn", "2h", 0.5, 0.5, 0.0891], ["Zn", "2h", 0.5, 0.5, 0.2948]], "relaxed_in": "r²SCAN", "starting_structure": "a calculated one from the Alexandria database"}, "ground_state": {"method": "r²SCAN", "program": "dft", "energy_above_hull_meV_per_atom": 34, "magnetic_order": "antiferromagnetic"}, "notes_on_the_results": {"notes": ["In 10²¹ V/m², Vzz comes out as +0.58 (asymmetry 0.00) at Pd1 and +0.37 (asymmetry 0.00) at Pd2. That isn't given as a value, since it changes much with the k-points.", "By Löwdin's projections, Co's d orbitals hold 8.02 electrons, and dxy + dx²−y² − (dxz + dyz)/2 − dz² is +0.07, with z along the axis of Vzz. These counts move charge from anions to cations, so they compare only between sites with like neighbours, and to about 0.03 electron. A positive imbalance makes Vzz more positive, but uneven p orbitals, which aren't counted, often outweigh it.", "At Zn1, Zn2 and Zn3, a coarser mesh of k-points may change the gradient by up to a quarter, or by 0.04 × 10²¹ V/m² where it is small."]}, "run_times": {"this_property": ["r²SCAN single point with electric field gradients, 2 runs (20 atoms, spin-polarised): 35 s (324 k-points) and 67 s (675 k-points) on 16 vCPUs (AMD EPYC).", "r²SCAN single point (20 atoms, 324 k-points, spin-polarised): 45 s on 16 vCPUs (AMD EPYC).", "Together these used 39 vCPU-minutes."]}}